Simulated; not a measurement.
{"formula": "BaNiSb2", "space_group": "Cmcm", "property": "orbital make-up of the electronic states", "method": {"name": "r²SCAN+rVV10, with Löwdin's projections of the states", "program": "our DFT code", "known_error": "In our tests on 61 crystals, our DFT code and VASP agreed within 0.05 eV on a centre and 1 point on a share nine times in ten, but another choice of orbitals often changes a share by 10 to 60% of itself, and typically moves a centre by 0.1 eV, or by 0.3 for an early metal's d and 0.7 for a metal's p."}, "notes": ["Our DFT code projects the states on free atoms' orbitals, made orthogonal by Löwdin's method, and our own script averages over energy, so counts and shares are approximate.", "A shell's centre is the mean energy of the middle 80% of its filled states, over all its element's atoms, and its marks are the means around their 10% and 90% points. Its count includes its share of the bonds, so a formally empty shell has one too.", "Energies are from the Fermi level, and states are counted down to −12 eV, or −17 for Ba 5p, Sb 5s and Sb 5p. A shell may have gaps between its marks, so its centre is a mean and needn't be a level. Weight in a distant band can pull a mark far out, and the centre too.", "Densities of states are of both spins, and are converged to about 5%, except beside narrow peaks and in dips. Those at the Fermi level are averaged over about 0.1 eV, so beside a steep edge they take in its tail.", "The rest of the states lies in shells that aren't named, such as most elements' outer s, or in no orbital, as between the atoms. Most metals' empty p shells aren't projected on, so their neighbours' counts and shares take in part of that weight.", "The empty d shell of Ba is projected on for the shares, and not for the counts.", "The d shell of Ba is wide enough to take in part of the neighbours' states, so its weight at the Fermi level can be too high.", "These states are calculated without spin–orbit coupling, which would split Ba 5p and Sb 5p."], "values": {"filled_shells": {"Ba 5p": {"electrons_per_atom": 6.0, "centre_eV": -13.66, "lower_mark_eV": -13.9, "upper_mark_eV": -12.7}, "Ni 3d": {"electrons_per_atom": 9.0, "centre_eV": -1.84, "lower_mark_eV": -3.1, "upper_mark_eV": -0.9}, "Sb 5s": {"electrons_per_atom": 1.8, "centre_eV": -9.51, "lower_mark_eV": -11.3, "upper_mark_eV": -5.2}, "Sb 5p": {"electrons_per_atom": 3.9, "centre_eV": -3.01, "lower_mark_eV": -6.3, "upper_mark_eV": -0.8}}, "states_at_the_fermi_level_per_eV_per_atom": 0.35, "mean_states_per_eV_per_atom_in_ranges_from_the_fermi_level": {"−1.5 to 0 eV": 0.81, "−0.3 to 0 eV": 0.43, "0 to 0.3 eV": 0.3, "0 to 1.5 eV": 0.45}, "shares_at_the_fermi_level_percent": {"Sb 5p": 45, "Ni 3d": 30, "Ba 5d": 13, "Sb 5s": 5, "the rest": 6}, "states_at_the_fermi_level_per_eV_per_atom_of_its_element": {"Ba 5d": 0.19, "Ni 3d": 0.42, "Sb 5s": 0.037, "Sb 5p": 0.31}}, "structure": {"cell": {"a": 4.838, "b": 17.941, "c": 4.779}, "sites": [["Ba", "4c", 0, 0.1056, 0.25], ["Ni", "4c", 0, 0.3085, 0.25], ["Sb", "4c", 0, 0.4503, 0.25], ["Sb", "4c", 0, 0.7497, 0.25]], "relaxed_in": "r²SCAN+rVV10", "starting_structure": "a calculated one from the Alexandria database"}, "ground_state": {"method": "r²SCAN+rVV10", "program": "our DFT code", "energy_above_hull_meV_per_atom": 7, "magnetic_order": "none"}, "notes_on_the_results": {"notes": ["Within 1.5 eV of the Fermi level the density of states, per eV and atom and averaged over about 0.1 eV, is highest (1.86) at the lower end of that range. Within 1.5 eV of the Fermi level it is lowest (0.28) at +0.10 eV."]}, "run_times": {"this_property": ["Our DFT code, r²SCAN+rVV10 single point with density of states, 2 runs (8 atoms, 8×8×8 k-mesh, 14×14×14 k-mesh for the density of states): 46 to 49 s each on 16 vCPUs (AMD EPYC).", "Of these, the runs added for the analysis of the shells (methods run: r²SCAN+rVV10) used 12 vCPU-minutes.", "Of these, the runs added for the analysis of the Fermi level (methods run: r²SCAN+rVV10) used 13 vCPU-minutes.", "A calculation may also rest on runs that weren't added for it."]}}